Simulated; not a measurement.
{"film": "amorphous In–W–Zn oxide (In:W:Zn = 3:1:2)", "defect": "an oxygen vacancy", "series": "Oxygen vacancies in amorphous In–W–Zn oxide (In:W:Zn = 3:1:2), from site to site", "method": "Plane-wave PAW DFT in our DFT code, at the one k-point (¼, ¼, ¼) and at the film's own fixed lattice. r²SCAN found the structures, with the middle of a smooth cutoff at 330 eV in the searches and then at 540 eV. HSE06, DD-PBE0 and HISS are single points at those structures, at 510 eV. DD-PBE0 has 1/ε∞ = 0.254 of exact exchange, by the film's calculated ε∞, and HISS is a double range-separated hybrid. An even number of electrons was relaxed without spin, and then tested for a lower magnetic state in r²SCAN, but in the hybrids' single points only at saddles with a narrow gap, and where W has about a fifth or more of r²SCAN's highest filled level. \"HSE06, relaxed\" is no single point, but has each structure converged again in HSE06. At each charge DFT relaxed starting structures about the site, and for a full shell that stayed there a learned potential proposed more. The lowest form at the site was taken, which needn't be the lowest in the cell. Where hops were searched, it then settled, step by step, into any lower minimum that it reaches with its electrons kept, either over less than 0.2 eV or, if that minimum is no hop away, by a way no higher than its lowest hop. Values are for the settled form unless they say otherwise. No search was made for single electrons on one or two W ions, which r²SCAN may not hold. A vacancy lies at that O site of the perfect film which is left over when all O are matched to those by the least movement, so it can move while trapped electrons stay on some of the same metals. An ionised one often settles at another site, and its main level then includes that move. Annealing, which wasn't done, would let an ionised one find lower sites and the glass close up further about it, and so raise its levels. Where no other start held two electrons, some moved metals or an O by 1 to 3 Å to make room for them, and how fast such a form arises is unknown. A formation energy has the Fermi level at the conduction edge, counts O from ½O₂ and H from ½H₂ at rest, and has Kumagai and Oba's correction for a charge's images. A level (q/q′) is the Fermi level at which those charges tie. Levels are counted from the same method's conduction edge in the perfect cell, with its atoms at rest, so a negative one is in the gap and a positive one in the band. That edge is at Γ, from a 2×2×2 mesh. Electrons that spread over more than a quarter of the atoms are the band's, and give no value. Atoms' shares and charges, lengths and harmonic wavenumbers are r²SCAN's. A free energy adds the ideal gas and three modes for each atom that comes or goes, and no other change in the film's vibrations or edges. To see whether the glass itself had relaxed, each full shell's form was undone, with any missing O put back in the best of up to 25 holes. A form one hop away wasn't, and may include such a gain. It's the end of one of the lowest few hops, and others may end lower. A metal counts as bonded to O and to H within 2.65 and 2.45 Å for In, 2.55 and 2.25 Å for W and 2.5 and 2.25 Å for Zn. A bond to O is broken or made if it passes that by 0.15 Å on both sides. Coordinates are in Å from the O, the vacant site, the H or the middle of two H.", "film's_making": "The film is modelled by 6 cubic and periodic cells of 155 atoms, with no surface and no hydrogen of their own. They're fully oxidised (In at +3, W at +6, Zn at +2), so no cation dopes them, and they have no carriers. A learned potential cooled each from a melt, at 30 K/ps from 1,900 to 700 K, at no pressure. Its cations began mixed at random, and cells so small can't show whether they would separate. r²SCAN relaxed the cells to zero pressure, though a cube keeps a shear stress, mostly of 1 to 2 GPa, and aged them: it put a vacancy (neutral, and +2) or a proton at each O, or a hydride beside each metal atom, relaxed, undid that and relaxed again, and kept forms that were over 0.04 eV lower with no O–O or metal–metal bond. A wider search can still find lower ones. A sputtered or ALD film isn't made so, and its structure may differ.", "known_errors": "A random sample of defects was repeated, across some tens of amorphous oxides of In or Sn with various other cations. At the same structures, 34 r²SCAN levels differed in VASP by 0.03 eV, and 70 formation energies by 0.05 (root mean squares; 2 and 4% of the gap). From each method's conduction edge, 136 levels lay on average 0.53 eV higher in r²SCAN than in the RPA with G₀W₀'s edge, and 0.38 higher in HSE06 (20 and 14% of G₀W₀'s gap). DD-PBE0's and HISS's differed from the RPA's by 2 and 4% of it (root mean squares), though their gaps are 19 and 23% wider. None of those was a one-electron level, or that of a hydroxyl's own search. The following tests are of the same methods in amorphous In–Ga–Zn oxides, and not in this film. At 34 sites r²SCAN's search was repeated with twice the effort and another seed. Of their 60 forms, 49 kept their energy within 0.05 eV. Seven came out lower, by up to 0.4 eV (about 30% of r²SCAN's gap), and four higher, by up to 0.75. Forms in five compositions were relaxed again in cells eight times as large, in r²SCAN at the lower cutoff and with no new search. Some bare vacancies then gave their electrons to the band, and fell by 0.4 to 1.5 eV (30% of r²SCAN's gap or more), so the small cell can hold forms that a film wouldn't. They were all three neutral ones whose filled level lay within 0.3 eV of the conduction edge, three of 13 from there to 0.7, and seven of nine at +1 within 0.6, but none of 13 deeper forms. With electrons kept at the defect, 39 levels moved by 0.05 eV (root mean square; 4% of that gap), and 81 formation energies by 0.06, but 20 others, in which more than five atoms move over 0.5 Å, by 0.18 (15%). Where the ionised vacancy barely stays at its site, how far it settles depends on the search. ", "lab_check": "Nothing that this method gives for defects in this film has been checked against measurements. Against six measured amorphous oxides with Sn or Mg, HSE06's gaps were on average 31% too narrow, and HISS's and DD-PBE0's 12 and 15% off (root mean squares). What follows is of the same method in oxides of In, Ga and Zn alone. We found no measured thermodynamic level or formation energy of this defect in an amorphous film, so those and their trends with composition are unchecked. In crystalline ZnO, each method makes the vacancy deep, with no stable +1 charge, as is observed. Its filled level's depth there was 32% (1.0 eV) less than its absorption peak's energy in HSE06, which misses our bar of 0.8 eV, and 9 to 11% less in DD-PBE0 and HISS. With no bar set, 53 neutral vacancies' filled levels in amorphous InGaZnO₄ were compared with the mean optical depths of states in two sorts of transistor, which were put down to vacancies only by comparison with DFT. On average HSE06's were 17 and 31% too shallow, DD-PBE0's 36 and 13% too deep, and HISS's within 15%. HSE06's gap of amorphous InGaZnO₄ is 21% under measured ones, and DD-PBE0's and HISS's are 8 to 9% over.", "cell": {"atoms": "In30 W10 Zn20 O95", "side_Å": 12.83, "film's_density_g/cm³": 6.67}, "site": "cell 1, site 86 (In3), an O that was chosen at random, apart from its cell's others", "that_O_in_the_perfect_film": {"its_metals_(and_how_many_O_each_has)": "In at 2.05 Å (5 O), In at 2.06 Å (6 O), In at 2.10 Å (6 O)", "Bader_charge_e": -1.27, "electron's_potential_energy_over_the_mean_at_O_eV": 0.66, "atoms_within_3.5_Å_xyz": "O 0.00 0.00 0.00; In 0.57 -1.81 0.77; In -1.33 1.22 0.99; In 0.57 1.24 -1.60; O 0.56 1.81 1.92; O -0.69 2.62 -0.61; O 0.35 -2.52 -1.27; O -0.82 -0.04 -2.79; O 2.17 -0.07 -2.22; O 1.08 -1.20 2.76; O -2.15 -0.31 2.37; O -3.13 0.79 0.00; Zn 0.61 -1.41 -2.95"}, "cell's_gap_eV": {"r²SCAN": 1.93, "HSE06": 3.01, "DD-PBE0": 3.77, "HISS": 3.9, "HSE06, relaxed": 3.03}, "calculated_static_permittivity_in_the_correction": 18.7, "charges": [{"charge": "+2", "starting_structures": "27, of which 1 went to another place or bonding", "film's_change": {"furthest_move": "O by 0.55 Å", "move_over_0.5_Å": "1 O"}, "atoms_within_3.5_Å_xyz": "O 0.63 1.48 1.48; In -1.49 1.40 1.08; In 0.63 1.52 -1.75; In 0.67 -2.17 0.90; O 0.32 -2.38 -1.15; O -0.77 0.09 -2.58; O -0.73 2.54 -0.60; O 2.13 0.04 -2.13; O -2.08 -0.27 2.34; O -3.08 0.71 -0.01; O 1.02 -1.29 2.74; Zn 0.60 -1.28 -2.96", "formation_energy_eV": {"r²SCAN": 4.78, "HSE06": 4.99, "DD-PBE0": 5.7, "HISS": 6.08, "HSE06, relaxed": 5.01}, "of_which_the_images'_correction_in_r²SCAN_eV": 0.35, "a_lower_form_one_hop_away": {"hop": "the vacancy moves", "barrier_in_r²SCAN_eV": 0.4, "formation_energy_eV": {"r²SCAN": 3.38, "HSE06": 3.53, "DD-PBE0": 4.23, "HISS": 4.49, "HSE06, relaxed": 3.56}}}, {"charge": "+1", "starting_structures": "3", "trapped_electrons": {"of_the_highest_filled_level": "In with 4 O has 23% (and gains 0.40 e), In with 5 O has 16% (and gains 0.24 e)", "closest_of_those_metals": "In–In at 3.41 Å, against 3.59 in the perfect film"}, "film's_change": {"furthest_move": "O by 0.42 Å"}, "trapped_electrons'_Kohn–Sham_level_eV": {"r²SCAN": -1.2, "HSE06": -1.75, "DD-PBE0": -2.47, "HISS": -2.28, "HSE06, relaxed": -1.72}, "formation_energy_eV": {"r²SCAN": 4.26, "HSE06": 4.33, "DD-PBE0": 4.7, "HISS": 5.15, "HSE06, relaxed": 4.33}, "of_which_the_images'_correction_in_r²SCAN_eV": 0.09}, {"charge": "0", "starting_structures": "28", "trapped_electrons": {"of_the_highest_filled_level": "In with 4 O has 21% (and gains 0.74 e), In with 4 O has 12% (and gains 0.43 e)", "closest_of_those_metals": "In–In at 2.79 Å, against 3.59 in the perfect film"}, "film's_change": {"furthest_move": "In by 0.81 Å", "move_over_0.5_Å": "1 In", "bonds_broken": "1 In–O"}, "atoms_within_3.5_Å_xyz": "In -1.04 0.52 0.67; In 0.53 -1.79 0.79; In 0.64 1.48 -1.77; O 0.63 1.69 1.78; O -0.66 2.42 -0.49; O -0.76 0.07 -2.67; O 0.35 -2.49 -1.29; O 2.16 0.03 -2.15; O -3.02 0.65 -0.05; O 1.11 -1.24 2.80; Zn 0.59 -1.36 -2.94; O -2.23 -0.43 2.40", "trapped_electrons'_Kohn–Sham_level_eV": {"r²SCAN": -1.55, "HSE06": -2.23, "DD-PBE0": -2.95, "HISS": -2.8, "HSE06, relaxed": -2.27}, "formation_energy_eV": {"r²SCAN": 3.07, "HSE06": 2.77, "DD-PBE0": 2.79, "HISS": 3.15, "HSE06, relaxed": 2.77}}], "level_(+2/0)_from_the_conduction_edge_eV": {"r²SCAN": -0.86, "HSE06": -1.11, "DD-PBE0": -1.46, "HISS": -1.47, "HSE06, relaxed": -1.12}, "that_level_with_the_lower_forms_one_hop_away_eV": {"r²SCAN": -0.16, "HSE06": -0.38, "DD-PBE0": -0.72, "HISS": -0.67, "HSE06, relaxed": -0.4}, "stable_charge_at_the_conduction_edge,_before_any_hop": {"r²SCAN": "0", "HSE06": "0", "DD-PBE0": "0", "HISS": "0", "HSE06, relaxed": "0"}, "those_methods_agree_on_it": true, "levels_with_every_charge_at_the_chosen_site_eV": {"(+2/+1)": {"r²SCAN": -0.52, "HSE06": -0.66, "DD-PBE0": -1.0, "HISS": -0.93, "HSE06, relaxed": -0.68}, "(+1/0)": {"r²SCAN": -1.19, "HSE06": -1.56, "DD-PBE0": -1.91, "HISS": -2.0, "HSE06, relaxed": -1.56}}, "correlation_energy_U_there,_the_second_electron's_level_less_the_first's_eV": {"r²SCAN": -0.67, "HSE06": -0.9, "DD-PBE0": -0.91, "HISS": -1.07, "HSE06, relaxed": -0.88}, "note_on_the_runs": "A run of rough relaxations has up to four, with the time of all and the steps of the longest.", "run_times": ["rough r²SCAN relaxations of a search, in our DFT code, 21 runs (154 to 155 atoms): 74 to 1,398 s each on 4 vCPUs (AMD EPYC, Intel Xeon).", "relaxations with a learned potential, and not DFT, 2 runs (154 atoms): 7 to 8 s each on one shared H100.", "r²SCAN relaxation and single point, in our DFT code, 4 runs (154 to 155 atoms): 352 to 1,554 s each on 8 vCPUs (AMD EPYC, Intel Xeon).", "single points in HSE06, DD-PBE0, HISS, with the search for lower states, in our DFT code, 2 runs (154 atoms): 746 to 792 s each on 16 vCPUs (AMD EPYC).", "HSE06 relaxation and single point, in our DFT code (154 atoms): 397 s on 16 vCPUs (AMD EPYC).", "single points in HSE06, DD-PBE0, HISS, with the search for lower states, in our DFT code, 2 runs (154 to 155 atoms): 58 to 154 s each on one H100.", "HSE06 relaxation and single point, in our DFT code, 3 runs (154 to 155 atoms): 23 to 60 s each on one H100.", "the molecule O₂ in each method, in our DFT code (2 atoms): 59 s on one H200.", "r²SCAN force constants by finite differences, in our DFT code (155 atoms): 152 s on 8 vCPUs (AMD EPYC).", "single points in r²SCAN, HSE06, DD-PBE0, HISS, with the search for lower states, in our DFT code (155 atoms): 127 s on one H100.", "single points in HSE06, with the search for lower states, in our DFT code (155 atoms): 38 s on one H100."]}